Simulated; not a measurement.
{"formula": "Cs2Hg3I8", "space_group": "Cm", "property": "the gap in a hybrid whose exact exchange follows the crystal's screening at every distance", "method": {"name": "a range-separated dielectric-dependent hybrid, starting from the crystal as relaxed in r²SCAN+rVV10", "program": "dft", "run_in": "DD-RSH-CAM with spin–orbit coupling", "in_general": "DD-RSH-CAM (Chen et al., 2018, Phys. Rev. Materials 2, 073803) has full exact exchange at short range, and at long range a share 1/ε∞, by r²SCAN. Elements beyond Ni bring spin–orbit coupling, except beside some lanthanides. Zero-point motion is omitted. On 37 semiconductors without O or Cu, at measured cells, its mean error was 0.16 eV, and plain HSE06's 0.22. Many oxides' gaps are 0.5 to 1 eV too wide. The DFT code gives the permittivity, the screening and the levels. Our own scripts fit the range, and find the band edges, taking levels between the k-mesh's points from a like hybrid of shorter range."}, "values": {"band_gap_by_DD-RSH-CAM_in_eV": 3.33, "excess_of_the_least_direct_gap_over_the_band_gap_by_DD-RSH-CAM_in_eV": 0, "electronic_permittivity_by_r²SCAN": 4.24, "inverse_range_of_the_screening_in_Å⁻¹": 1.11}, "structure": {"cell": {"a": 7.37, "b": 21.858, "c": 7.665, "beta": 110.16}, "sites": [["Cs", "4b", 0, 0.1309, 0], ["Hg", "2a", 0.2257, 0, 0.5516], ["Hg", "4b", 0.3784, 0.1942, 0.6405], ["I", "2a", 0.3204, 0, 0.9272], ["I", "2a", 0.8759, 0, 0.2753], ["I", "4b", 0.0101, 0.3067, 1.0202], ["I", "4b", 0.4606, 0.3086, 0.4961], ["I", "4b", 0.4777, 0.0943, 0.4646]], "relaxed_in": "r²SCAN+rVV10", "starting_structure": "a calculated one from the Materials Project"}, "notes_on_the_results": {"notes": ["The DFT code calculated the crystal as relaxed in r²SCAN+rVV10, with no atom moved, and made its orbitals self-consistent in the dielectric-dependent hybrid DD-RSH-CAM. Here its share of exact exchange falls from 100% at short range to 23.6% at long range, and the rest is PBE's. The share is half way down when two electrons are 0.43 Å apart.", "The share at long range is the inverse of the electronic permittivity, which by perturbation theory in r²SCAN is 4.24, the mean of the principal values 4.13, 4.17 and 4.42.", "The inverse range, μ = 1.11 Å⁻¹, is fitted to the screening, as calculated at 1314 wavevectors in the random-phase approximation on r²SCAN's bands.", "Band gap in DD-RSH-CAM, with spin–orbit coupling: 3.33 eV, direct, at Γ. Without the coupling the band gap is 3.65 eV. The change that the coupling makes was found on a coarser k-mesh."]}, "run_times": {"this_calculation": ["r²SCAN DFPT permittivity and Born charges with their ground state (13 atoms, 40 k-points, further k-points of its own for the field's response): 1.7 min on 16 vCPUs (Intel Xeon).", "RPA@r²SCAN dielectric matrix at one q-point with its ground state (13 atoms, 3 k-points, 2,418 empty bands, 100 eV screening cutoff): 2.3 min on 16 vCPUs (AMD EPYC).", "DD-RSH-CAM single point (13 atoms, 20 k-points): 2.3 min on 32 vCPUs (Intel Xeon).", "DD-RSH-CAM single point (13 atoms, 10 k-points): 2.6 min on 16 vCPUs (Intel Xeon).", "DD-RSH-CAM's screened stand-in single point with band energies (13 atoms, 20 k-points, bands at 4 k-points): 4.2 min on 32 vCPUs (Intel Xeon).", "DD-RSH-CAM's screened stand-in single point with band energies (13 atoms, 10 k-points, bands at 5 k-points): 3.8 min on 16 vCPUs (Intel Xeon).", "r²SCAN+SOC single point with band energies (13 atoms, 12 k-points, with a search for the band edges over many further k-points): 57 s on 16 vCPUs (Intel Xeon).", "DD-RSH-CAM+SOC single point (13 atoms, 10 k-points): 5.8 min on 32 vCPUs (AMD EPYC).", "DD-RSH-CAM's screened stand-in+SOC single point with band energies (13 atoms, 10 k-points, bands at 1 k-point): 59 min on 32 vCPUs (Intel Xeon).", "Together these used 41 vCPU-hours."]}}